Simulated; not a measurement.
{"formula": "YPt9Sn2", "space_group": "P4/mmm", "property": "optical response and colour of a metal", "method": {"name": "r²SCAN", "program": "dft", "known_error": "In our tests on 21 metals, its reflectance near 633 nm missed the measured one by 4 percentage points in the median, but by 19 to 28 in copper, TiN and AuAl₂, and in an earlier test by 38 in VN."}, "notes": ["The spectrum is that of independent particles, without local fields or spin–orbit coupling. The free electrons' damping isn't calculated, but taken as 0.1 eV. The transitions between bands are smeared by 0.1 eV, and their lifetimes, which would smooth peaks and dips, are left out.", "A reflectance is a flat surface's at normal incidence, and the colour is that of its mirror reflection in daylight. They and ε are means over polarisations. The film is free-standing and has that mean ε, and the sunlight is AM1.5G. The sphere is far smaller than the wavelength, and a value for a range is a mean over photon energy. The dip is the lowest clear local minimum from 390 to 750 nm, and its place is only rough.", "The lowest plasmon is taken as the first energy at which ε₁ rises through zero with an ε₂ under 2, or under 5 if that zero is sharp. The strongest peak of energy loss can lie far higher. Over 8 eV ε₁ often grazes zero, so the plasmon can be many eV wide, and another zero could have counted. Its energy hasn't been tested against measurement."], "structure": {"cell": {"a": 4.053, "c": 12.121}, "sites": [["Y", "1a", 0, 0, 0], ["Pt", "1c", 0.5, 0.5, 0], ["Pt", "2e", 0, 0.5, 0.5], ["Pt", "2h", 0.5, 0.5, 0.337], ["Pt", "4i", 0, 0.5, 0.1719], ["Sn", "2g", 0, 0, 0.3341]], "relaxed_in": "r²SCAN", "starting_structure": "a calculated one from the Alexandria database"}, "values": {"unscreened_plasma_energy_of_free_electrons_eV": 2.93, "least_unscreened_plasma_energy_over_polarisations_eV": 2.79, "polarisation_of_plasmon_and_onset": "none, as they are those of the mean ε", "lowest_plasmon_eV": 13.02, "interband_onset_eV": null, "reflectance_percent": {"450 nm": 60, "550 nm": 60, "633 nm": 56, "650 nm": 55}, "permittivity_at_633_nm": {"ε1": 17, "ε2": 31}, "dip_in_reflectance": {"wavelength_nm": 700, "reflectance_percent": 53}, "interband_ε2": {"0.5 eV": 20, "0.75 eV": 25, "1 eV": 30, "1.25 eV": 37, "1.5 eV": 33, "2 eV": 33, "3 eV": 17, "5 eV": 9.2}, "colour_CIELAB": {"L*": 82, "a*": -3, "b*": -1, "C*": 3}, "sunlight_absorbed_by_an_opaque_piece_percent": 43, "daylight_through_a_10_nm_film_percent": 12, "width_of_hyperbolic_range_eV": 0.0, "absorption_of_a_small_sphere_in_water_um2_per_um3": {"400 to 700 nm": 10, "700 to 1350 nm": 3.2}, "mean_interband_ε2_from_800_to_2500_nm": 30}, "ground_state": {"method": "r²SCAN", "program": "dft", "energy_above_hull_meV_per_atom": 2, "magnetic_order": "none"}, "notes_on_the_results": {"notes": ["The free electrons' plasma energy is 2.93 eV (3.0 across c and 2.8 along c). The mean ε₁ first rises through zero at 0.45 eV, but with an ε₂ of 30 that is too damped to count as a plasmon. The lowest zero that is sharp, or has little loss, is the plasmon at 13.02 eV.", "Up to 8 eV, the mean ε₂ of the transitions between bands has local peaks of 39 at 1.3 eV and 36 at 2.2 eV. It is already over 1 at 0.3 eV, the lowest energy that is looked at, so no onset is given. A clear window, in which it stays under 1 just above the plasmon, is looked for only where the plasmon lies under 5 eV.", "At 633 nm, depending on the polarisation, it reflects 58% across c and 52% along c, a contrast of 6 points.", "The absorption of a small sphere of it in water has no strong, clear peak between 0.5 and 5 eV, but rises to 53 μm² per μm³ by 5 eV. The sphere's plasmon needs ε₁ near −3.5 and a small ε₂.", "From 5.73 eV to 6.24 eV, ε₁ is negative for one polarisation and positive for another, and that is the widest of several such stretches. But to count as hyperbolic it has to be larger in size than ε₂ in both, and no such range is 0.05 eV wide. Within that stretch it comes nearest at 5.93 eV, where ε is −0.76 + 7.6i across c and 0.69 + 6.8i along c."]}, "run_times": {"this_property": ["r²SCAN single point with independent-particle optics (12 atoms, 288 k-points, 213 bands, k·p interpolation between the k-points): 2.0 min on 4 vCPUs (AMD EPYC)."]}}